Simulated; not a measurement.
{"subject": "A step of wet etching: the Si–H bond of Si(SiH₃)₃–H, attacked in water by H₂O₂, as an oxidant, with no further water molecules", "context": "The cluster is a free molecule that stands for one site of silicon, with no lattice to hold it. The etchant is met in peroxide baths. Clusters and etchants are crossed systematically, so this needn't be a workable etch, and one step's rate isn't a film's etch rate.", "cluster_smiles": "[SiH3][Si:1]([SiH3])([SiH3])[H:2]", "etchant_smiles": "[OH:3][OH:4]", "numbered_atoms": "1 is the centre, 2 leaves it, and 3 or an atom like it attacks, and parts from 4. Protons on N, O, S and halogens are free to move, so the names are of the starting forms.", "total_charge": 0, "method": {"search": "A learned potential (OrbMol-v2), with a correction for the solvent that we fitted to DFT, searched at random for the complexes, intermediates and saddles, with protons passing directly or by way of the other molecules. It kept only paths on which the named etchant breaks the named bond, though a water may bind the centre too, and which leave the cluster's other bonds whole. So an attack by another of the molecules, on another bond or on a capping group may be faster. Most of that search ran on a quicker network that we taught to copy the potential, which then refined the lowest. All structures are closed shells, so no path by way of radicals, or of the solid's own electrons and holes, was searched.", "structures_and_vibrations": "B3LYP-D4 in PySCF, in a C-PCM continuum of water with SMD's radii (but at least 2 Å for metals), then converged the lowest candidates, followed each saddle downhill to both its ends by relaxations in short steps, and gave the vibrations, by differences of its forces. Its basis is def2-SVP on H to F, and def2-TZVP on heavier atoms without the main groups' f functions, with diffuse functions on N, chalcogens and halogens. Every structure, vibration and energy here is from DFT or beyond. ", "energies": "Final energies are single points by PySCF, in the def2-TZVPD basis with density fitting, in SMD's continuum of water at 25 °C, with SMD18's radii for Br and I and at least 2 Å for each metal. Elements past Kr have def2's scalar-relativistic core potentials, and there is no other relativity, no spin–orbit coupling and no counterpoise correction. The second continuum is C-PCM, with 1.2 times the van der Waals radii (1.32 Å for H, and at least 2.4 Å for metals) and no surface tensions. The values in a vacuum are on the same structures. There most ions with two or more negative charges don't bind their last electrons, which only the basis holds in. CCSD(T) is a composite estimate of its basis limit in a vacuum, with ωB97M-V's solvation energy added: Hartree–Fock in quadruple zeta, MP2's correlation extrapolated from triple and quadruple zeta (both by PySCF), and Psi4's DLPNO-CCSD(T) less its local MP2 in triple zeta, with its normal cut-offs, but for a tight one on pairs and looser ones on triples. The bases are jun-cc-pV(n+d)Z for H, B to F and Al to Cl, cc-pwCVnZ for the d block, and aug-cc-pwCVnZ less its highest diffuse shell for the heavier p block, with core potentials from Cu on. The d block's outer cores and the heavier p block's d shells are correlated, and other cores are frozen. On 14 small reactions of ours, the local approximation was 0.014 eV (0.6% of their mean size) from canonical CCSD(T) on average, and at most 0.04 eV (3%), and bound every complex a little too weakly.", "charges_and_bond_orders": "Charges, Wiberg's bond orders (both in intrinsic atomic orbitals) and frontier levels are ωB97M-V's in SMD. Atoms are numbered by their lines in that point's own structure, and angles are in degrees.", "free_energies": "A free energy adds to each method's energy the zero-point and thermal terms of a rigid rotor and harmonic oscillator, with Grimme's free-rotor entropy for soft modes, at 1 mol/L. Each state is the lowest arrangement that was found for it, with no symmetry number or entropy of conformers, so values are for one bond. Changes of conformer and of hydrogen bonds, the moves of protons away from an intermediate's centre or within the reactants' and products' complexes, and a metal's uptake of water are all taken to be fast.", "barriers_and_rates": "The barrier is the largest rise in free energy along the path, from the separate reactants, their complex, or any intermediate that is reached before that rise's top. B3LYP-D4, with estimated thermal terms, judges which minima off the path are so reached. But where such a minimum seemed deep enough to raise the barrier, and its way in lay within about 30 kJ/mol of that top, ωB97M-V at 25 °C settles it for all methods. Every method's barrier is along the path that is lowest by ωB97M-V, which needn't be its own lowest. Rates are Eyring's, with no tunnelling or recrossing. The continuum is that of pure water at 25 °C at every temperature, which is a rough stand-in for a hot or concentrated bath, and its own entropy is counted in the energy. Bringing molecules together costs a gas's entropy here, so a barrier from the separate reactants probably grows too fast with temperature, by roughly 15 kJ/mol in 100 K, and these rates give no reliable activation energy."}, "known_errors": "These calculations missed their check against measurements, in every method. On 31 measured rates of molecules in water, ωB97M-V's barriers are 13 kJ/mol (17%) off on average, which is over a hundredfold in rate. It orders 49 of 53 clearly different pairs of molecules' rates rightly, but its differences are about as far off as the measured ones are large. Against 19 etch rates of Si, Ge and their compounds, each taken as one site's barrier, it's 27 kJ/mol (30%) off, and orders only 16 of 21 clear pairs rightly, so it doesn't predict selectivities. Its 22 activation energies are 30 kJ/mol (51%) too low on average. No molecule tested an oxidation, fluoride's attack on Si, or any bond of Si or Ge but Si–O, and nothing tested HfO₂, ZrO₂, a low-k film or any III–V compound but AlN. For Si–Si and Si–H bonds, ωB97M-V's barriers are 4 kJ/mol (5%) off on average against five etch rates of silicon, in baths with no oxidant. In our oxidations by peroxides, ωB97M-V is on average 14 kJ/mol (about 12% of the barrier) above CCSD(T) at 100 highest saddles whose O–O is over 1.7 Å, by up to 49, but on average level with it at 292 shorter ones. So a barrier with a long O–O is probably too high, and its choice between two mechanisms with unlike O–O lengths is unreliable. The products' complex is the lowest oxidised form that was found, which may lie further steps beyond the last saddle. In our own tests, three new searches in place of the one, with an earlier and less thorough way of following them up, moved 102 barriers by 4 kJ/mol (6%) on average, 13 of them by over 10, and by at most 26. Converging and vibrating the structures again in a triple-zeta basis on every atom moved 21 smaller cases' barriers by 1.2 kJ/mol (1.4%) on average, and by at most 4. The forces leave out the grid's response. Adding it, on a finer grid, moved 34 structures' free energies by 0.3 kJ/mol on average (0.4% of a typical barrier), and by at most 3.", "separate_reactants": {"about": "The zero of every level is the cluster alone at 1 mol/L, and the etchant together with its waters at 1 mol/L, each in the continuum.", "cluster": {"centre": "Si2", "centre's_charge": -0.0, "centre's_neighbours": [{"atoms": "Si2–H8", "group": "H, which leaves", "length_ang": 1.491, "bond_order": 0.96, "charge": -0.09}, {"atoms": "Si2–Si1", "group": "SiH₃", "length_ang": 2.346, "bond_order": 1.0, "charge": 0.41, "angle_from_the_leaving_atom": 109}, {"atoms": "Si2–Si3", "group": "SiH₃", "length_ang": 2.346, "bond_order": 1.0, "charge": 0.41, "angle_from_the_leaving_atom": 109}, {"atoms": "Si2–Si4", "group": "SiH₃", "length_ang": 2.346, "bond_order": 1.0, "charge": 0.41, "angle_from_the_leaving_atom": 109}], "highest_filled_eV": -9.767, "lowest_empty_eV": 1.078}, "etchant_with_its_waters": {"molecules": "H₂O₂", "highest_filled_eV": -11.166}}, "mechanism": "oxidation in one step", "lowest_path_found": [{"point": "the reactants' complex", "molecules": "Si₄H₁₀ + H₂O₂", "free_energy_at_25_C_kJ_per_mol": {"ωB97M-V": 24.9, "PBE0-D3(BJ)": 23.6, "r²SCAN-D4": 25.4, "LC-ωPBE-D3(BJ)": 25.4, "CCSD(T)": 25.7, "ωB97M-V in C-PCM": 31.7}, "energy_without_thermal_terms_by_ωB97M-V_kJ_per_mol": -13.9, "centre": "Si2", "centre's_charge": -0.0, "centre's_neighbours": [{"atoms": "Si2–H5", "group": "H, which leaves", "length_ang": 1.491, "bond_order": 0.96, "charge": -0.09}, {"atoms": "Si2–Si1", "group": "SiH₃", "length_ang": 2.347, "bond_order": 1.0, "charge": 0.42, "angle_from_the_leaving_atom": 108}, {"atoms": "Si2–Si3", "group": "SiH₃", "length_ang": 2.347, "bond_order": 1.0, "charge": 0.41, "angle_from_the_leaving_atom": 109}, {"atoms": "Si2–Si4", "group": "SiH₃", "length_ang": 2.347, "bond_order": 1.0, "charge": 0.41, "angle_from_the_leaving_atom": 109}]}, {"point": "saddle 1", "what": "Between the two ends of its descents, Si2–O6 forms, H5–O6 forms, Si2–H5 breaks, O6–O7 breaks and H17 moves from O6 to O7.", "unstable_mode_per_cm": "833i", "that_mode_mostly_changes": ["H5–O6", "Si2–H5"], "free_energy_at_25_C_kJ_per_mol": {"ωB97M-V": 185.0, "PBE0-D3(BJ)": 141.9, "r²SCAN-D4": 99.4, "LC-ωPBE-D3(BJ)": 210.6, "CCSD(T)": 136.0, "ωB97M-V in C-PCM": 189.7}, "energy_without_thermal_terms_by_ωB97M-V_kJ_per_mol": 162.0, "centre": "Si2", "centre's_charge": 0.03, "centre's_neighbours": [{"atoms": "Si2–H5", "group": "H, which leaves", "length_ang": 1.671, "bond_order": 0.51, "charge": 0.08}, {"atoms": "Si2–Si1", "group": "SiH₃", "length_ang": 2.347, "bond_order": 0.99, "charge": 0.44, "angle_from_the_leaving_atom": 104}, {"atoms": "Si2–Si3", "group": "SiH₃", "length_ang": 2.347, "bond_order": 0.99, "charge": 0.44, "angle_from_the_leaving_atom": 104}, {"atoms": "Si2–Si4", "group": "SiH₃", "length_ang": 2.349, "bond_order": 0.99, "charge": 0.45, "angle_from_the_leaving_atom": 101}, {"atoms": "Si2–O6", "group": "OH(O)", "length_ang": 2.89, "bond_order": 0.13, "charge": -0.48, "hydrogen_bonds_accepted": 0, "angle_from_the_leaving_atom": 7}], "other_changing_bonds": [{"atoms": "H5–O6", "length_ang": 1.245, "bond_order": 0.4}, {"atoms": "O6–O7", "length_ang": 1.854, "bond_order": 0.55}]}, {"point": "the products' complex", "molecules": "Si₄H₁₀O + H₂O", "free_energy_at_25_C_kJ_per_mol": {"ωB97M-V": -386.2, "PBE0-D3(BJ)": -383.0, "r²SCAN-D4": -385.5, "LC-ωPBE-D3(BJ)": -385.9, "CCSD(T)": -395.2, "ωB97M-V in C-PCM": -384.4}, "energy_without_thermal_terms_by_ωB97M-V_kJ_per_mol": -428.5, "centre": "Si2", "centre's_charge": 0.52, "centre's_neighbours": [{"atoms": "Si2–H5", "group": "H(O), which leaves", "length_ang": 3.966, "bond_order": 0, "charge": 0.42}, {"atoms": "Si2–Si1", "group": "SiH₃", "length_ang": 2.356, "bond_order": 0.95, "charge": 0.35}, {"atoms": "Si2–Si3", "group": "SiH₃", "length_ang": 2.348, "bond_order": 0.97, "charge": 0.39}, {"atoms": "Si2–Si4", "group": "SiH₃", "length_ang": 2.356, "bond_order": 0.95, "charge": 0.35}, {"atoms": "Si2–O7", "group": "OH", "length_ang": 1.671, "bond_order": 0.76, "charge": -0.92, "hydrogen_bonds_accepted": 0}]}], "barrier": {"at_25_C_kJ_per_mol": {"ωB97M-V": 185.0, "PBE0-D3(BJ)": 141.9, "r²SCAN-D4": 99.4, "LC-ωPBE-D3(BJ)": 210.6, "CCSD(T)": 136.0, "ωB97M-V in C-PCM": 189.7}, "range_over_the_methods_kJ_per_mol": 111.2, "that_range_as_percent_of_ωB97M-V's_barrier": 60, "by_ωB97M-V_it_runs": "from the separate reactants to saddle 1", "its_parts_by_ωB97M-V_kJ_per_mol": {"energy_in_a_vacuum": 172.2, "the_continuum": -10.2, "zero_point_energy": -11.4, "thermal_enthalpy": 4.5, "minus_T_times_entropy": 30.0}, "the_same_rise_by_the_structures'_B3LYP-D4_kJ_per_mol": 126.8}, "rates": [{"celsius": 25, "barrier_by_ωB97M-V_kJ_per_mol": 185.0, "log10_of_the_rate_per_second_with_1_mol_per_L_of_etchant": {"ωB97M-V": -19.6, "PBE0-D3(BJ)": -12.1, "r²SCAN-D4": -4.6, "LC-ωPBE-D3(BJ)": -24.1, "CCSD(T)": -11.0, "ωB97M-V in C-PCM": -20.4}, "log10_of_the_dilute_rate_constant_from_the_separate_reactants_by_ωB97M-V_L_per_mol_s": -19.6}, {"celsius": 80, "barrier_by_ωB97M-V_kJ_per_mol": 191.3, "log10_of_the_rate_per_second_with_1_mol_per_L_of_etchant": {"ωB97M-V": -15.4, "PBE0-D3(BJ)": -9.1, "r²SCAN-D4": -2.8, "LC-ωPBE-D3(BJ)": -19.2, "CCSD(T)": -8.2, "ωB97M-V in C-PCM": -16.1}}], "net_reaction": {"about": "That bond's reaction with the neutral reagent, between separate molecules in the continuum with no explicit water, each at 1 mol/L but for water, which is pure. The path's own products may differ from these, as by taking up water. Against eight measured equilibria, ωB97M-V's net reactions are 28 kJ/mol (109%) too favourable for the four in which HF replaces a borate's OH, and 6 (47%) off on average for the rest.", "smiles": "OO + [SiH3][SiH]([SiH3])[SiH3] >> O + O[Si]([SiH3])([SiH3])[SiH3]", "free_energy_at_25_C_kJ_per_mol": {"ωB97M-V": -391.8, "PBE0-D3(BJ)": -385.7, "r²SCAN-D4": -387.7, "LC-ωPBE-D3(BJ)": -392.3, "CCSD(T)": -401.8, "ωB97M-V in C-PCM": -389.2}, "energy_without_thermal_terms_by_ωB97M-V_kJ_per_mol": -408.0}, "starts_in_the_search": 11281, "doubts": ["Some of these results are doubtful; see the notes after them."], "series": ["Si–H, with H or SiH₃ on the centre, in which what changes is the number of SiH₃ groups on the centre", "Si–H, with OH or SiH₃ on the centre, in which what changes is the number of SiH₃ groups on the centre", "Si–H, with F or SiH₃ on the centre, in which what changes is the number of SiH₃ groups on the centre", "Si–H, with SiH₃ or GeH₃ on the centre, in which what changes is the number of GeH₃ groups on the centre", "M–H with three M′H₃ groups, in which what changes is the elements M and M′", "Si–H, with SiH₃ or OSiH₃ on the centre, in which what changes is the number of OSiH₃ groups on the centre", "Si(SiH₃)₃–H with each etchant"], "structures_ang": {"the separate cluster": ["Si -0.854 -2.035 -0.219", "Si -0.554 0.232 0.304", "Si -0.176 1.452 -1.663", "Si 1.281 0.477 1.745", "H 0.366 -2.557 -0.890", "H -1.093 -2.835 1.012", "H -2.010 -2.222 -1.136", "H -1.780 0.748 0.977", "H 1.048 0.942 -2.337", "H 0.017 2.896 -1.365", "H -1.322 1.314 -2.602", "H 1.491 1.907 2.096", "H 1.077 -0.292 3.001", "H 2.510 -0.028 1.078"], "the reactants' complex": ["Si -0.992 0.731 1.902", "Si -0.603 -1.165 0.575", "Si -1.355 -0.784 -1.615", "Si 1.682 -1.699 0.538", "H -1.357 -2.312 1.158", "O 1.702 2.086 -1.034", "O 0.629 2.989 -1.347", "H -0.366 1.928 1.278", "H -2.451 0.985 2.035", "H -0.415 0.559 3.262", "H -0.498 0.250 -2.255", "H -1.272 -2.028 -2.426", "H -2.761 -0.301 -1.627", "H 2.444 -0.606 -0.122", "H 2.209 -1.877 1.917", "H 1.912 -2.957 -0.222", "H 1.421 1.259 -1.468", "H 0.070 2.942 -0.548"], "saddle 1": ["Si -0.540 -2.146 1.038", "Si -0.394 0.094 0.354", "Si 0.679 1.525 1.873", "Si -2.342 0.963 -0.630", "H 0.633 0.060 -0.963", "O 1.616 -0.083 -1.714", "O 2.988 -0.242 -2.951", "H -1.455 -2.238 2.206", "H 0.807 -2.636 1.427", "H -1.071 -2.974 -0.073", "H 1.991 0.948 2.257", "H 0.881 2.855 1.246", "H -0.170 1.674 3.084", "H -2.058 2.306 -1.194", "H -2.805 0.052 -1.706", "H -3.395 1.075 0.413", "H 2.198 -0.526 -1.066", "H 2.435 -0.705 -3.603"], "the products' complex": ["Si -1.950 -0.879 -0.299", "Si 0.254 -0.057 -0.441", "Si 0.882 0.137 -2.695", "Si 0.311 2.066 0.579", "H 0.891 -0.719 3.417", "O 0.712 -1.520 2.899", "O 1.331 -1.106 0.287", "H -2.347 -1.066 1.124", "H -2.897 0.083 -0.926", "H -2.084 -2.190 -0.990", "H -0.060 1.060 -3.382", "H 2.260 0.683 -2.823", "H 0.835 -1.183 -3.379", "H -0.061 1.972 2.017", "H -0.654 2.979 -0.094", "H 1.668 2.671 0.493", "H -0.249 -1.641 2.966", "H 1.156 -1.290 1.246"]}, "notes_on_the_results": {"doubts": ["For saddle 1: Its closed shell is unstable: letting the spins polarise lowers PBE0's energy by 0.07 eV in a small basis, but the energies are the closed shell's.", "The structures' own method gives a barrier 58 kJ/mol lower, so ωB97M-V's own saddle may lie elsewhere."]}, "run_times": ["search by a learned potential (OrbMol-v2) plus a model of solvation, 3 runs (14 to 18 atoms): 21 to 1,165 s each on 16 vCPUs (AMD EPYC, Intel Xeon).", "convergence of saddles, with the descents to their ends, by B3LYP-D4 in C-PCM water, in PySCF (18 atoms): 497 s on 8 vCPUs (AMD EPYC).", "relaxation of the lowest candidates by B3LYP-D4 in C-PCM water, in PySCF, 2 runs (18 atoms): 177 to 219 s each on 8 vCPUs (AMD EPYC).", "vibrations by B3LYP-D4 in C-PCM water, in PySCF, 5 runs (14 to 18 atoms): 98 to 243 s each on 16 vCPUs (AMD EPYC, Intel Xeon).", "relaxation of the lowest candidates by B3LYP-D4 in C-PCM water, in PySCF, 4 runs (3 to 15 atoms): 17 to 36 s each on 4 vCPUs (AMD EPYC).", "search by a learned potential (OrbMol-v2) plus a model of solvation, 2 runs (3 to 4 atoms): 10 to 60 s each on 4 vCPUs (AMD EPYC).", "vibrations by B3LYP-D4 in C-PCM water, in PySCF, 2 runs (3 to 4 atoms): 7 to 13 s each on 4 vCPUs (AMD EPYC).", "def2-TZVPD single points in PySCF, in four functionals in SMD water, and in ωB97M-V also in C-PCM and a vacuum, 7 runs (3 to 18 atoms): 18 to 570 s each on 4 vCPUs (AMD EPYC, Intel Xeon)."]}